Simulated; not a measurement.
{"molecule": "WF4Cl", "what": "The cross section and rate for the ionisation of chlorotetrafluorotungsten by electrons, with its polarisability, in the gas", "formula": "ClF4W", "about": "Each species is calculated as one molecule in vacuum, in its lowest form found. Molecules are chosen to fill series, and some have never been made.", "series": ["The ions of MF4Cl, in the gas", "The ions of WF4X, in the gas", "The ions of WFₙCl, in the gas", "The ions of WF₅₋ₙClₙ, in the gas", "The ions of WF4Clₙ, in the gas"], "method": {"structure": "The lowest form found of the neutral, a doublet, from starts that the learned potential OrbMol-v2 proposed. It was relaxed in ωB97X-D3(BJ), in PySCF.", "cross_section": "The binary-encounter-Bethe (BEB) model of Kim and Rudd (Phys. Rev. A 50, 3954), a formula with no fitted constant, on the binding and kinetic energies of Hartree–Fock orbitals from PySCF 2.15.1. Those are in def2-TZVP. The level with the largest share (91%) of the orbital that ωB97X-D3(BJ)'s ion lacks is moved to ωB97M-V's vertical ionisation energy, as is any that lies above that, and the others keep Hartree–Fock's energies, which are often too deep. The rates depend strongly on those levels, so they're rougher than the peak. It's the total over all the ions that a collision gives, but leaves out excitation followed by autoionisation. Orbitals of like energies are listed together. Atoms beyond Ne have that basis uncontracted, and SBKJC core potentials, after Huo and Kim (Chem. Phys. Lett. 319, 576). Ionisation from those cores is left out.", "on_G₀W₀'s_levels": "The same sum, on ωB97X-D3(BJ)'s orbitals in that basis, with their binding energies from PySCF's G₀W₀ (density-fitted, by analytic continuation), and with no level moved. Each estimates a band of the photoelectron spectrum, without spin–orbit coupling, though beyond about 20 eV a real band often breaks up into satellites. Levels that DFT puts deeper than 40 eV only keep DFT's energies, and are marked so. A level's make-up is Löwdin's, in the free atoms' orbitals. Each spin has levels of its own, which only roughly stand for the ion's multiplets.", "dipole_and_polarisability": "ωB97M-V without its VV10 term, in PySCF, with all electrons in x2c-TZVPPall and diffuse functions. The polarisability is the electronic part alone, from the dipole in small static fields."}, "checks_against_measurements": ["On 1 measured peak cross section of a transition metal's compound, BEB on Hartree–Fock's levels is off by 0.30 Å² (2.0%), but that is too few to judge. BEB on G₀W₀'s levels is off by 9.7%.", "The rates, and the cross sections away from the peak, aren't checked.", "On 23 measured first photoelectron bands of transition metals' compounds (mostly closed shells), G₀W₀ is off by a mean of 0.25 eV (2.6%) and at most 0.7 eV, which passes the limit of 5% that was set beforehand. Their deeper levels aren't checked.", "On 16 measured polarisabilities (of hydrides, halides, three metallocenes and OsO4), ωB97M-V is off by a mean of 0.31 Å³ (3.6%), which passes the limit of 6% that was set beforehand, as do its trends. It had no case like this one, so this counts as unchecked."], "vertical_ionisation_energy_eV": {"ωB97M-V": 9.47, "PBE0-D3(BJ)": 9.27, "r²SCAN-D4": 8.9, "B2GP-PLYP-D3(BJ)": 9.13, "CCSD(T)": 9.26}, "Hartree–Fock_orbitals_[binding_eV,kinetic_eV,electrons]": [[12.0, 57.5, 1, "moved to the ionisation energy"], [13.9, 29.9, 1], [14.4, 25.9, 2], [14.8, 43.6, 1], [16.1, 32.4, 2], [17.4, 77.8, 1], [17.5, 85.6, 6], [18.0, 75.1, 1], [18.4, 82.9, 1], [19.1, 82.8, 2], [19.5, 81.3, 3], [20.0, 78.7, 2], [20.5, 77.9, 3], [20.7, 71.6, 3], [21.6, 79.0, 2], [30.9, 16.1, 2], [42.1, 108.2, 2], [43.0, 103.6, 2], [44.1, 107.1, 3], [44.7, 105.1, 1], [58.2, 50.6, 2], [60.4, 50.4, 4], [100.0, 37.0, 2], [716.4, 1013.4, 8]], "BEB_cross_section_Å²": {"10 eV": 0.0263, "12 eV": 0.132, "15 eV": 0.349, "20 eV": 1.47, "30 eV": 4.54, "50 eV": 7.83, "70 eV": 9.15, "100 eV": 9.71, "200 eV": 8.76, "500 eV": 5.71, "1000 eV": 3.62}, "its_peak": {"eV": 107, "Å²": 9.73}, "BEB_rate_coefficient_for_Maxwellian_electrons_m³_per_s": {"kT = 2 eV": {"value": 7.7e-17, "with_the_methods'_highest_and_lowest_ionisation_energies": [7.7e-17, 1e-16]}, "kT = 3 eV": {"value": 7.2e-16, "with_the_methods'_highest_and_lowest_ionisation_energies": [7.2e-16, 8.4e-16]}, "kT = 5 eV": {"value": 6.2e-15, "with_the_methods'_highest_and_lowest_ionisation_energies": [6.2e-15, 6.6e-15]}, "kT = 10 eV": {"value": 4.4e-14, "with_the_methods'_highest_and_lowest_ionisation_energies": [4.4e-14, 4.5e-14]}}, "on_G₀W₀'s_levels": {"G₀W₀_levels_[binding_eV,kinetic_eV,electrons,make-up]": [[9.2, 64.7, 1, "58% W 5d, 22% F 2p"], [12.9, 36.7, 1, "81% Cl 3p"], [13.2, 40.8, 1, "74% Cl 3p, 22% F 2p"], [13.4, 29.8, 2, "86% Cl 3p"], [14.6, 71.7, 1, "75% F 2p"], [14.9, 53.7, 1, "46% Cl 3p, 41% F 2p"], [15.0, 86.0, 4, "97% F 2p"], [15.1, 44.4, 1, "56% Cl 3p, 32% F 2p"], [15.2, 90.5, 2, "97% F 2p"], [15.5, 65.5, 1, "68% F 2p, 26% Cl 3p"], [15.6, 72.1, 1, "78% F 2p"], [16.1, 77.4, 1, "84% F 2p"], [16.8, 83.7, 3, "94% F 2p"], [17.0, 76.5, 2, "86% F 2p"], [17.3, 67.9, 1, "71% F 2p, 26% W 5d"], [17.5, 77.7, 2, "80% F 2p"], [17.9, 77.6, 1, "77% F 2p"], [18.0, 72.2, 3, "77% F 2p, 22% W 5d"], [18.8, 79.7, 2, "78% F 2p"], [26.0, 16.2, 2, "89% Cl 3s"], [35.9, 110.0, 2, "97% F 2s"], [36.6, 104.4, 2, "85% F 2s"], [37.4, 109.9, 2, "93% F 2s"], [38.2, 106.0, 2, "86% F 2s"], [53.0, 50.1, 4, "97% W 5p", "DFT's"], [53.9, 50.1, 2, "95% W 5p", "DFT's"], [89.0, 37.4, 2, "98% W 5s", "DFT's"], [674.7, 1012.9, 8, "100% F 1s", "DFT's"]], "BEB_cross_section_Å²": {"10 eV": 0.039, "12 eV": 0.142, "15 eV": 0.526, "20 eV": 2.52, "30 eV": 6.23, "50 eV": 9.94, "70 eV": 11.4, "100 eV": 11.9, "200 eV": 10.5, "500 eV": 6.72, "1000 eV": 4.23}, "its_peak": {"eV": 100, "Å²": 11.9}, "BEB_rate_coefficient_for_Maxwellian_electrons_m³_per_s": {"kT = 2 eV": 1.1e-16, "kT = 3 eV": 1.1e-15, "kT = 5 eV": 9.1e-15, "kT = 10 eV": 6e-14}, "agreement": "Its first level, at 9.20 eV, is 2% below ωB97M-V's vertical ionisation energy without its spin–orbit shift. Its peak is 22% above that on Hartree–Fock's levels, and its rate at kT = 3 eV is 51% above theirs."}, "in_ωB97M-V": {"dipole_moment_D": 0.08, "mean_polarisability_Å³": 8.29}, "atoms_in_ωB97X-D3(BJ)_Å": "W 0.000 0.000 0.000; F -1.340 -0.771 -0.960; F 1.257 -0.848 -1.127; F 0.944 1.549 -0.155; F -1.296 0.921 1.020; Cl 0.627 -1.220 1.754", "run_times": ["ωB97X-D3(BJ) relaxations of a neutral species, with its vibrations, and its single points in four functionals and with spin–orbit coupling, and its ions at that structure, its Hartree–Fock orbitals and its dipole in small fields, in PySCF (6 atoms): 1,056 s on 8 vCPUs (Intel Xeon).", "ωB97X-D3(BJ) single points of a neutral and its cation, with the neutral's Hartree–Fock orbitals and G0W0 levels, in PySCF (6 atoms): 94 s on 4 vCPUs (AMD EPYC)."]}